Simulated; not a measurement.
{"formula": "Na3SbS4", "space_group": "I-43m", "property": "second-order optical susceptibility", "method": {"name": "r²SCAN perturbation theory to third order, for the electrons at low frequency with the ions held", "program": "The DFT code, with our own scripts for the figures over directions", "known_error": "In our tests on 17 crystals with gaps over 1.5 eV in r²SCAN, a main entry was typically 15% from the one measured with infrared light and at worst 3 times it, in NaNO₂, and small entries were far rougher."}, "notes": ["The response has local fields but no excitons, and keeps r²SCAN's own gap, which is about 2.4 eV on its k-mesh, though a mesh can miss the band edges.", "d is half of χ⁽²⁾, in Voigt's notation with x, y and z along a, b and c. Symmetry, and Kleinman's at low frequency, gives the entries that aren't listed, and all change sign in the inverted crystal.", "A powder's d is Kurtz and Perry's root mean square over orientations, which ignores phase matching. The largest d is a size, without its sign.", "A direction in square brackets is a lattice vector's.", "The values leave out spin–orbit coupling.", "The remaining notes are on the crystal's structure and ground state.", "The gap in r²SCAN is typically 20 to 30% too narrow, by our tests."], "structure": {"cell": {"a": 7.177}, "sites": [["Na", "6b", 0, 0.5, 0.5], ["Sb", "2a", 0, 0, 0], ["S", "8c", 0.1887, 0.1887, 0.1887]], "relaxed_in": "r²SCAN", "starting_structure": "a calculated one from the Materials Project"}, "values": {"powder_d_pm_per_V": 12.5, "largest_d_with_pump_and_harmonic_polarised_alike_pm_per_V": 17.1, "light_polarised_for_that_d": "along [111]", "d_pm_per_V": {"d14": 14.8}, "refractive_index": 2.089, "miller_ratio_pm_per_V": 0.329}, "ground_state": {"method": "r²SCAN", "program": "dft", "energy_above_hull_meV_per_atom": 5, "magnetic_order": "none"}, "notes_on_the_results": {"notes": ["Miller's ratio is the powder's d over the cube of the mean linear susceptibility. The run bounds its own numerical error at 0.02 pm/V in an entry of d.", "The remaining notes are on the crystal's structure and ground state.", "The crystal lies 5 meV per atom above another structure of this formula, a measured one (COD 4518779) in space group P-42_1c."]}, "run_times": {"this_property": ["r²SCAN DFPT Raman tensors and χ⁽²⁾ with their ground state (8 atoms, 4×4×4 k-mesh, further k-points of its own for the field's response): 20 s on 16 vCPUs (AMD EPYC)."]}}